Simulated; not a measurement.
{"formula": "V4O7F5", "space_group": "P1", "property": "band gap", "method": {"name": "HSE06, without phonons or spin–orbit coupling", "program": "dft", "known_error": "In our tests on seven magnetic oxides of Ti or V, HSE06's gap was 0.9 to 2.2 eV wider than the measured one."}, "notes": ["Whether the gap is direct is judged in the zone of the magnetic cell, which is twice as large as the crystal's primitive cell and folds its bands.", "Excitations within a partly filled d shell can absorb light far below this gap.", "The remaining notes are on the crystal's structure and ground state.", "r²SCAN+U can choose the wrong magnetic order, or give one to a crystal that really has none.", "A U can give moments to a compound with one d electron that really has none, as it does the metal SrVO₃, and VO₂, whose ions really pair."], "caution": "The crystal's structure or ground state is in some doubt; see the notes after the results.", "values": {"band_gap_eV": 2.82, "gap_type": "indirect", "least_direct_gap_eV": 2.9, "sizes_of_the_largest_moments_within_atomic_spheres_μB": {"V": 0.71, "O": 0.11}}, "structure": {"cell": {"a": 5.102, "b": 5.255, "c": 7.308, "alpha": 88.13, "beta": 89.84, "gamma": 89.44}, "sites": [["V", "1a", 0, 0, 0], ["V", "1a", 0.0431, 0.0632, 0.4907], ["V", "1a", 0.4906, 0.5094, 0.0579], ["V", "1a", 0.5643, 0.5344, 0.5609], ["O", "1a", 0.1273, 0.0307, 0.2793], ["O", "1a", 0.2579, 0.3226, 0.994], ["O", "1a", 0.4509, 0.5288, 0.278], ["O", "1a", 0.6231, 0.5319, 0.7777], ["O", "1a", 0.8256, 0.7551, 0.0652], ["O", "1a", 0.8435, 0.318, 0.4827], ["O", "1a", 0.9547, 0.0282, 0.781], ["F", "1a", 0.2466, 0.7461, 0.5709], ["F", "1a", 0.3318, 0.8268, 0.983], ["F", "1a", 0.342, 0.229, 0.576], ["F", "1a", 0.7543, 0.8327, 0.48], ["F", "1a", 0.7565, 0.2516, 0.0781]], "relaxed_in": "r²SCAN+U (U = 1 eV on V)", "starting_structure": "a calculated one from the Materials Project"}, "ground_state": {"method": "r²SCAN+U", "program": "dft", "energy_above_hull_meV_per_atom": 40, "band_gap_eV": 1.39, "magnetic_order": "antiferromagnetic"}, "notes_on_the_results": {"notes": ["The remaining notes are on the crystal's structure and ground state.", "Another structure of this formula, one from the Materials Project in space group P1 too but with its atoms arranged differently, lies 29 meV per atom below the crystal."]}, "run_times": {"this_property": ["HSE06 single point (32 atoms, 16 k-points, spin-polarised): 2.0 min on 16 vCPUs (Intel Xeon)."]}}